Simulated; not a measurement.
{"formula": "V3Au", "space_group": "Pm-3n", "property": "a calculation that gave no result", "of": {"calculation": "magnetocrystalline anisotropy", "settings": {"functional": "r2SCAN", "self-consistent": false}}, "method": {"name": "magnetocrystalline anisotropy, for the crystal as relaxed in r²SCAN", "program": "dft"}, "notes": ["The remaining notes are on the crystal's structure and ground state.", "r²SCAN can give a metal moments that are too large, or that the real one lacks, and can choose the wrong order."], "caution": "The crystal's structure or ground state is in some doubt; see the notes after the results.", "structure": {"cell": {"a": 4.884}, "sites": [["V", "6c", 0.25, 0, 0.5], ["Au", "2a", 0, 0, 0]], "relaxed_in": "r²SCAN", "starting_structure": "a calculated one from the Materials Project"}, "ground_state": {"method": "r²SCAN", "program": "dft", "energy_above_hull_meV_per_atom": 0, "magnetic_order": "antiferromagnetic"}, "notes_on_the_results": {"notes": ["The anisotropy is not settled, since the spins' response to spin–orbit coupling comes out unstable. An unstable response may be the method's fault, or the calculated collinear order may be no minimum.", "The remaining notes are on the crystal's structure and ground state.", "In its magnetic order, a distortion strains the crystal by up to 0.6%, which is averaged out in the structure that is given."]}, "run_times": {"this_calculation": ["r²SCAN single point with force-theorem magnetic anisotropy, stopped by an error, 3 runs (8 atoms, 500 k-points, spin-polarised): 29 to 79 s each on 16 vCPUs, summing to 2.7 min."]}}